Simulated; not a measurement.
{"formula": "Ra2NbMoO6", "space_group": "Fm-3m", "property": "electric field gradients and quadrupole couplings", "method": {"name": "r²SCAN+U (U = 2.7 eV on Mo)", "program": "dft", "known_error": "In our tests on 74 crystals, none a known magnet or with a U, 83 quadrupole couplings lay typically 10% from the measured ones, but small ones can be far off, and in four salts with nearly degenerate d orbitals Fe's Mössbauer splittings were mostly 1.6 to 3 times too large."}, "notes": ["The gradients are for atoms at rest. Vzz is the tensor's principal value of largest size. A coupling is the size of eQVzz/h, for the isotope's tabulated quadrupole moment Q (Stone, IAEA, INDC(NDS)-0833, 2021).", "We haven't compared a gradient at Ra with measurement, so the known error doesn't cover it.", "The gradients are those of the magnetic state, whose order, uneven filling of the orbitals or slight distortion can give a site a gradient or an asymmetry that the structure's symmetry forbids. Where it makes a site's atoms differ, the largest is given. An NQR line leaves out the hyperfine field of that order, which would split it.", "The values leave out spin–orbit coupling.", "The remaining notes are on the crystal's structure and ground state.", "Nearly all the compounds of Ra from which the hull is built are copies of like elements' compounds, so a missing competing phase is likelier than usual.", "The gap in r²SCAN+U may be too narrow, but a U on Mo or W can also open a gap in a crystal that is really a metal.", "r²SCAN+U can choose the wrong magnetic order, or give one to a crystal that really has none."], "caution": "The crystal's structure or ground state is in some doubt; see the notes after the results.", "values": {"sites": {"Ra": {"Vzz_1e21_V_per_m2": -0.014, "asymmetry": 0.0}, "Nb": {"Vzz_1e21_V_per_m2": -0.101, "asymmetry": 0.0, "isotope": "93Nb", "quadrupole_coupling_size_MHz": 0.783, "highest_NQR_line_MHz": 0.13}, "Mo": {"Vzz_1e21_V_per_m2": -0.104, "asymmetry": 0.0, "isotope": "95Mo", "quadrupole_coupling_size_MHz": 0.055, "highest_NQR_line_MHz": 0.017}, "O": {"Vzz_1e21_V_per_m2": 3.81, "asymmetry": 0.06, "Vzz_axis": "along ⟨100⟩ (along its bonds to Mo and Nb)", "isotope": "17O", "quadrupole_coupling_size_MHz": 2.36, "highest_NQR_line_MHz": 0.708}}}, "structure": {"cell": {"a": 8.322}, "sites": [["Ra", "8c", 0.25, 0.25, 0.25], ["Nb", "4a", 0, 0, 0], ["Mo", "4b", 0.5, 0.5, 0.5], ["O", "24e", 0.2416, 0, 0]], "relaxed_in": "r²SCAN+U (U = 2.7 eV on Mo)", "starting_structure": "a guess, made by putting other elements into another crystal's structure, with its cell estimated from like compounds, by learned potentials and a fit to DFT's volumes"}, "ground_state": {"method": "r²SCAN+U", "program": "dft", "energy_above_hull_meV_per_atom": 0, "magnetic_order": "antiferromagnetic"}, "notes_on_the_results": {"notes": ["Among the atoms of O, Vzz lies along 3 different directions.", "By Löwdin's projections, O's p orbital along the axis of Vzz holds 1.60 electrons, and the two across it 1.69 each on average. These counts move charge from anions to cations, so they compare only between sites with like neighbours, and to about 0.03 electron. In our tests an imbalance of under 0.2 electron followed the gradient poorly.", "The remaining notes are on the crystal's structure and ground state.", "The lowest calculated mixture of competing phases rests on the fitted energy of Mo, with which that metal's compounds are usually off by 0.1 eV for each of its atoms, and seldom by over 0.3. Alloys and other metal-rich compounds of Mo are left out in r²SCAN+U, and one of them might lower the mixture."]}, "run_times": {"this_property": ["r²SCAN+U single point with electric field gradients (20 atoms, 150 k-points, spin-polarised): 13 s on 16 vCPUs (Intel Xeon).", "r²SCAN+U single point (20 atoms, 150 k-points, spin-polarised): 25 s on 16 vCPUs (Intel Xeon).", "Together these used 10 vCPU-minutes."]}}